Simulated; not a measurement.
{"fragment": "Mo(cyclo[CCHCHCHCH])Cp", "formula": "MoC10H9", "abbreviations": {"Cp": "cyclopentadienyl, C5H5"}, "face": "Mo(321)", "about": "Part of a network of reactions for the thermal atomic layer deposition of Mo on itself. The slab was cut from the crystal at rev-vdW-DF2's lattice (a = 3.149 Å), and is 8.2 Å thick, with its lowest 45% of atoms held. It has narrow (110) terraces, between close-packed steps. In rev-vdW-DF2's tests of this slab with Cl, CO and an adatom, a finer k-mesh than the energies' moved an energy of adsorption by up to 0.02 eV (0.9%), a wider cell (where the site was the same) by 0.010 eV (0.5%), and more held layers by 0.007 eV (0.4%), where the percentages are of those energies' mean size.", "method": "Plane-wave PAW DFT. rev-vdW-DF2 made the structures and vibrations, from starts that learned potentials proposed, and r²SCAN+rVV10, optB88-vdW and RPBE are single points on those structures. optB88-vdW is close kin to rev-vdW-DF2, so their agreement shows little, and RPBE has no dispersion, so it binds large fragments too weakly. A star marks what is adsorbed. Each fragment is alone in its cell on a clean face, where a film that grows is crowded and rough. Energies are electronic, with no zero-point energy unless they say so. The slab is Mo99, with its lowest 45 atoms held, in a cell of 1.67 nm² by 25 Å, with a dipole correction. Its k-mesh is 2×2 shifted for structures and 2×2 shifted for energies, which are extrapolated from a Gaussian smearing of 0.2 eV. Each energy had a search for lower electronic states. rev-vdW-DF2's also tested for a magnet, and the other methods have spin only where it found one. Free molecules and solids were relaxed in rev-vdW-DF2 too, in cells and meshes of their own, and each method has one cutoff for them and the slab. Atoms count as bonded within 1.22 times the sum of their covalent radii plus 0.1 Å, and hollows of different stacking aren't told apart. Wavenumbers are with the slab held still, so by the reduced mass the stretch of a bond to one of its atoms is too low, by up to about half where that atom is much the lighter.", "search": "The learned potential PET-MAD relaxed 112 starts, which were made by docking it at random sites. It then tried 96 changes to the lowest. Another learned potential relaxed 144 more starts. DFT relaxed 3 of the proposed structures.", "known_errors": ["Against 9 binding energies of H, O and small molecules on Ru, Rh and Ir, derived from measurements, the mean absolute error was 0.33 eV (29% of the mean size) in rev-vdW-DF2, 0.49 (43%) in r²SCAN+rVV10, 0.33 (29%) in optB88-vdW and 0.29 (25%) in RPBE. In rev-vdW-DF2, all of them were too strong. RPBE's error is mostly that of NH₃ and two alkanes, which it binds too weakly or not at all. In rev-vdW-DF2, 7 differences between them of over 0.2 eV (0.61 on average) were 25% off, and 100% had the right sign. So rev-vdW-DF2 missed our pass mark (0.2 eV and 25%, with differences under 50% off and 85% right in sign). Trends between faces are barely tested. No measured case had a halogen, a precursor or a large ligand, or was on Mo or a compound.", "In all 26 whole reactions that were checked against tabulated enthalpies (of metal halides, carbonyls and RuO₄), all four methods put the way from the gaseous precursor to the film too far uphill, by a mean 1.6 to 1.9 eV a molecule (47% to 57% of the mean size). Their spread doesn't show this error, and how it's shared among the steps is unknown.", "A random 75 early fragments were searched again, about three times as hard and from another seed. In rev-vdW-DF2 that found a state over 0.1 eV lower (3% of a mean formation energy) in 6 of them, by at most 0.8 eV. The larger ones among them had had about 50 to 65 starts on PET-MAD, where later ones have 112."], "first_starts_that_became_something_else_on_PET-MAD": {"Mo(cyclo[CCHCHCHCH])2* + H*": 5, "MoH(cyclo[CCHCHCHCH])2*": 4, "MoH(cyclo[CCCHCHCH])(Cp)*": 2, "Mo([CH]1[CH][CH][C]([CH]2[CH][CH][CH][CH]2)[CH]1)*": 2, "others": 8}, "formation_energy_eV": {"reaction": "Mo(solid) + 10 CH4(g) → Mo(cyclo[CCHCHCHCH])(Cp)* + 15.5 H2(g)", "rev-vdW-DF2": 7.54, "r²SCAN+rVV10": 8.6, "optB88-vdW": 7.69, "RPBE": 10.81, "range": "3.27 eV, 38% of their mean size (1.06 eV without RPBE)", "signs": "agree"}, "in_rev-vdW-DF2": {"bonded": "Mo to 6 Mo; C to 1 Mo (×5); C to 2 Mo (×2)", "bonds_to_the_slab_Å": {"Mo1–Mo(s)": [2.61, 2.74, 2.8, 2.96, 3.07, 3.21], "C2–Mo(s)": [2.65], "C4–Mo(s)": [2.6], "C12–Mo(s)": [2.38, 2.41], "C13–Mo(s)": [2.32], "C15–Mo(s)": [2.33], "C17–Mo(s)": [2.34], "C19–Mo(s)": [2.37, 2.53]}, "own_bonds_Å": {"Mo1–C2": 2.25, "Mo1–C4": 2.28, "C2–C4": 1.46, "Mo1–C6": 2.38, "C4–C6": 1.44, "Mo1–C8": 2.39, "C6–C8": 1.42, "Mo1–C10": 2.35, "C2–C10": 1.44, "C8–C10": 1.43, "Mo1–C12": 2.28, "C12–C13": 1.46, "C13–C15": 1.44, "C15–C17": 1.43, "C12–C19": 1.46, "C17–C19": 1.44}, "bader_charge_e": -0.9, "bader_charges_e": {"Mo1": 0.65, "C2": -0.23, "C4": -0.25, "C6": -0.12, "C8": -0.1, "C10": -0.12, "C12": -0.44, "C13": -0.14, "C15": -0.17, "C17": -0.14, "C19": -0.23}, "work_function_eV": {"clean": 4.46, "with_it": 3.91}, "d_band_centre_of_the_bonded_atoms_when_clean_eV": -0.19, "largest_move_of_a_slab_atom_Å": 0.22, "wavenumbers_cm-1": "69 86 90 105 119 125 155 197 207 281 307 318 334 345 360 554 558 577 589 735 755 760 763 773 780 790 797 812 841 857 871 902 945 959 973 983 1003 1027 1042 1053 1074 1112 1185 1228 1268 1286 1329 1331 1362 1372 1389 2664 2738 3014 3050 3069 3129 3140 3145 3148", "poses_and_their_eV_above_it_on_the_structures_mesh": [["Mo to 6 Mo; C to 1 Mo (×5); C to 2 Mo (×2)", 0.0], ["Mo to 6 Mo; C to 1 Mo (×3); C to 3 Mo (×2); H to 1 Mo (×2); C to 2 Mo", 0.03], ["Mo to 6 Mo; C to 1 Mo (×4); C to 3 Mo (×4); H to 1 Mo (×3)", 0.37]], "structure_Å": "Mo1 0.00 0.00 1.00; C2 -1.52 -1.28 2.06; H3 -2.00 -2.25 1.80; C4 -2.13 0.02 1.81; H5 -3.17 0.14 1.40; C6 -1.44 0.99 2.62; H7 -1.67 2.05 2.68; C8 -0.41 0.31 3.33; H9 0.32 0.79 3.98; C10 -0.48 -1.08 3.03; H11 0.16 -1.86 3.45; C12 2.19 0.16 1.61; C13 3.08 1.31 1.66; H14 2.77 2.33 1.43; C15 4.35 0.97 2.23; H16 5.14 1.67 2.51; C17 4.33 -0.44 2.50; H18 5.12 -1.02 2.96; C19 3.02 -0.92 2.15; H20 2.68 -1.94 2.37; Mo(s) -0.71 -0.78 -1.53; Mo(s) 1.69 0.61 -1.49; Mo(s) -2.65 0.84 -0.61; Mo(s) -0.31 2.23 -0.67; Mo(s) -0.56 -2.76 0.09; Mo(s) 1.84 -1.57 0.02; Mo(s) 4.12 -0.15 0.19"}, "notes_on_the_results": {"doubts": ["It has a ring that lies on the slab, and holds its Mo by only one carbon, so it's well on the way to splitting."]}, "run_times": ["a search for a fragment's poses with the learned potential PET-MAD (119 atoms): 1,881 s on 16 vCPUs (Intel Xeon).", "relaxations with a learned potential, and not DFT (119 atoms): 44 s on one shared H100.", "rev-vdW-DF2 relaxation of a slab, 4 runs (99 to 119 atoms): 82 to 461 s each on 16 vCPUs (AMD EPYC, Intel Xeon).", "rev-vdW-DF2 single point on a slab, with a search for lower electronic states, 4 runs (99 to 119 atoms): 57 to 2,146 s each on 16 vCPUs (AMD EPYC, Intel Xeon).", "r²SCAN+rVV10 single point on a slab, with a search for lower electronic states, 2 runs (99 to 119 atoms): 197 to 355 s each on 16 vCPUs (AMD EPYC, Intel Xeon).", "optB88-vdW single point on a slab, with a search for lower electronic states, 2 runs (99 to 119 atoms): 90 to 94 s each on 16 vCPUs (AMD EPYC, Intel Xeon).", "RPBE single point on a slab, with a search for lower electronic states, 2 runs (99 to 119 atoms): 51 to 108 s each on 16 vCPUs (AMD EPYC, Intel Xeon).", "rev-vdW-DF2 force constants of an adsorbate by finite differences in the DFT code, 4 runs (119 atoms): 1,180 to 3,968 s each on 16 vCPUs (AMD EPYC, Intel Xeon)."]}